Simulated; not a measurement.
{"formula": "Ta2CoAl3", "space_group": "P6_3/mmc", "property": "magnetic ground state among collinear orders", "method": {"name": "r²SCAN", "program": "dft", "known_error": "On metals of V to Ni other than oxides and halides in our tests, it told rightly whether a magnet has a net moment or is an antiferromagnet in 82 of 96, made strong magnets' net moments 14% too large on average, and gave moments to 13 of 22 that have no magnetic order. Its competing phases and elements may have used any of our builds. Put on one zero, their energies agreed within 0.13 meV per atom in nine of ten, but about one magnetic run in fifty ended in another state."}, "notes": ["The moments are spins alone, and a site's is that within a sphere whose radius is about 0.4 of its atom's shortest bond.", "The values with spin–orbit coupling rest on a further run, with no atom moved and the spins started along c. All the others leave it out.", "Plain r²SCAN's moments in the antiferromagnetic metals that we tested were about right where the measured ones are large, but 1 to 2 μB too high where those are about 2 μB or less. Plain r²SCAN also gives moments, small or large, to many metals that have no magnetic order."], "caution": "Some of these results are doubtful; see the notes after them.", "values": {"magnetic_order": "antiferromagnetic", "kind_of_order_is_decided_in_this_method": true, "net_moment_μB_per_formula_unit": 0.0, "site_moments_μB": {"Ta": [0.18, -0.18, 0.07, -0.07], "Co": [1.03, -1.03]}, "with_spin_orbit": {"sizes_of_spin_moments_μB": {"Ta": {"from": 0.07, "to": 0.17}, "Co": 1.03}}, "without_it_on_the_same_k_points": {"sizes_of_spin_moments_μB": {"Ta": {"from": 0.07, "to": 0.17}, "Co": 1.04}}, "list_of_orders": [{"order": "the ground state's order (spins opposed in half of the Co–Co pairs at 3.93 Å and none at 5.07 Å)", "energy_meV_per_magnetic_atom": -9.7}, {"order": "parallel spins", "energy_meV_per_magnetic_atom": 0}, {"order": "spins opposed in all of the Co–Co pairs at 3.93 Å and none at 5.07 Å", "energy_meV_per_magnetic_atom": 2.1}, {"order": "spins opposed in none of the Co–Co pairs at 3.93 Å and 2/3 at 5.07 Å (0.6 μB on Co)", "energy_meV_per_magnetic_atom": 33}]}, "structure": {"cell": {"a": 5.066, "c": 7.874}, "sites": [["Ta", "4f", "1/3", "2/3", 0.0666], ["Co", "2a", 0, 0, 0], ["Al", "6h", 0.8329, 0.6658, 0.25]], "relaxed_in": "r²SCAN", "starting_structure": "a calculated one from the Open Quantum Materials Database"}, "ground_state": {"method": "r²SCAN", "program": "dft", "energy_above_hull_meV_per_atom": 0}, "notes_on_the_results": {"notes": ["By their coarse meshes of k-points, the list's energies can be several meV off.", "Spins are opposed in half of the Co–Co pairs at 3.94 Å and in none at 5.07 Å. The spins form (001) layers 3.9 Å apart, two up and two down.", "This is the lowest state found from seven collinear starts. The list's distances and energies, per Co, are from rougher runs with fewer k-points, on the structure relaxed from parallel spins. With the two compared states relaxed and with the full k-points, this state lies 9.9 meV per Co below parallel spins. The list leaves out further states, from +36 up."]}}